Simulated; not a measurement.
{"step": "cyclo[CCHCHCHCHCH]* → cyclo[CCCHCHCHCH]* + H*", "covered_by": "Si*, 12 in the cell, or 12.3 a nm²", "face": "CsCl-type RuSi(110)", "about": "Part of a network of reactions for the thermal atomic layer deposition of RuSi on itself. The slab was cut from the crystal at rev-vdW-DF2's lattice (a = 2.931 Å), and is 6.3 Å thick, with its lowest 50% of atoms held and Ru and Si outermost. In rev-vdW-DF2 it had the lowest surface energy of 8 endings of 5 low-index faces that aren't polar, each in its smallest cell, at chemical potentials midway between those of the film's equilibria with its two neighbouring solids. In rev-vdW-DF2's tests of this slab with Cl, CO and an adatom, a finer k-mesh than the energies' moved an energy of adsorption by up to 0.03 eV (1.5%), a wider cell (where the site was the same) by 0.02 eV (1.1%), and more held layers by 0.04 eV (2.2%), where the percentages are of those energies' mean size. The film is taken to be this form of the crystal, though it may grow in another, or be amorphous.", "method": "Plane-wave PAW DFT in our DFT code. rev-vdW-DF2 made the structures and vibrations, from starts that learned potentials proposed, and r²SCAN+rVV10, optB88-vdW and RPBE are single points on those structures. optB88-vdW is close kin to rev-vdW-DF2, so their agreement shows little. RPBE has no dispersion, so it binds large fragments too weakly, to the slab and to each other. A star marks what is adsorbed. Energies are electronic, with no zero-point energy unless they say so. PET-MAD ran with D3 dispersion. The slab is Ru32Si32, with its lowest 32 atoms held, in a cell of 0.97 nm² by 27.5 Å, with a dipole correction. Its k-mesh is 2×2 shifted for structures and 3×3 for energies, which are extrapolated from a Gaussian smearing of 0.2 eV. Each energy had a search for lower electronic states. rev-vdW-DF2's also tested for a magnet, and the other methods have spin only where it found one. In a bond or a structure the slab's atoms are marked (s) and the layer's (l), and z is from the slab's highest atom under the layer alone. Atoms count as bonded within 1.22 times the sum of their covalent radii plus 0.1 Å, and hollows of different stacking aren't told apart. Wavenumbers are with the slab held still, so by the reduced mass the stretch of a bond to one of its atoms is too low, by up to about half where that atom is much the lighter. The layer is held still too, so the stretch of a heavy atom's bond to one of its light atoms can be several times too low. The layer serves as the surface. Its atoms stay near their places in the lowest arrangement found in which all touch the slab, and none of the slab's moves by over about 1.8 Å. Each energy is taken against that layer alone. Whatever the equation names is added to the whole layer. Whether such a layer would form, or last at a process's temperature, isn't tested here. Each reactant and product is at its lowest found, in a cell of its own with the whole layer.", "the_layer_alone_in_rev-vdW-DF2": {"copies_by_their_bonds": {"Si to 1 Ru and 1 Si": 8, "Si to 2 Ru and 1 Si": 3, "Si to 1 Ru": 1}, "contacts_of_bonding_length_between_copies": {"Si–Si": 17}}, "search": "The learned potential PET-MAD began 18 scans and 40 guesses with the bonds half made, and refined the lowest. DFT tried 3 of its lowest paths, and a lower one may exist. Moves between sites are taken to be faster than the step.", "known_errors": ["Against 15 barriers of small molecules on Ru, Rh, Ir and NiAl, derived from measurements (three are those of functionals that match molecular beams, one of them RPBE), the mean absolute error was 0.41 eV (46% of the mean size) in rev-vdW-DF2, 0.50 (55%) in r²SCAN+rVV10, 0.35 (39%) in optB88-vdW and 0.16 (18%) in RPBE. On average rev-vdW-DF2 put the 7 from the gas 0.56 eV (77%) too low, the 5 splittings on the surface 0.29 eV (31%) too low and the 3 recombinations 0.28 eV (22%) too high. In rev-vdW-DF2, 29 differences between them of over 0.2 eV (0.87 on average) were 58% off, and 86% had the right sign. So rev-vdW-DF2 missed our pass mark (0.2 eV and 25%, with differences under 50% off and 85% right in sign). RPBE met it. Trends between faces are barely tested. No measured case had a halogen, a precursor or a large ligand, or was on Mo or a silicide.", "That check is of clean faces. Among spectators only two values were checked, water's binding among O on Ru and CO's barrier to burning among O on Rh (with 0.44 of a layer, against the measured 0.5), and the mean absolute error was 0.18 eV (20% of the mean size) in rev-vdW-DF2, 0.33 (37%) in r²SCAN+rVV10, 0.18 (21%) in optB88-vdW and 0.27 (30%) in RPBE. These are too few for a pass.", "A lower arrangement may exist. A fragment that is no step's reactant has seldom had such a start.", "Of 161 random states and tops on covered faces, a search twice as long from another seed found one lower by over 0.1 eV for 29 (18%), by 1.12 eV at most, and only a higher one for 25. It found one for 1 of the 2 that had none.", "In 14 random cases with no spin in the narrower cells, VASP's r²SCAN+rVV10 gave the saddles' heights over their two ends within 0.008 eV of this program's on average (1.0% of their mean size), and 0.04 eV at worst."], "outcome": "The top is a saddle that was converged on DFT's forces, with a negative curvature along its mode. DFT relaxations from its two sides gave the structures before and after it. Those could stop at 0.05 eV/Å, so either may be a shelf and no true minimum.", "top_above_the_reactants_eV": {"covered": {"rev-vdW-DF2": 0.96, "r²SCAN+rVV10": 0.99, "optB88-vdW": 1.06, "RPBE": 0.93, "range": "0.13 eV, 13% of their mean size (0.10 eV without RPBE)"}, "clean": {"rev-vdW-DF2": 0.93, "r²SCAN+rVV10": 1.01, "optB88-vdW": 0.96, "RPBE": 0.74}}, "top_above_the_products_eV": {"covered": {"rev-vdW-DF2": 1.2, "r²SCAN+rVV10": 1.45, "optB88-vdW": 1.34, "RPBE": 1.25, "range": "0.25 eV, 19% of their mean size (0.25 eV without RPBE)"}, "clean": {"rev-vdW-DF2": 0.37, "r²SCAN+rVV10": 0.38, "optB88-vdW": 0.41, "RPBE": 0.39}}, "reaction_energy_eV": {"covered": {"rev-vdW-DF2": -0.24, "r²SCAN+rVV10": -0.46, "optB88-vdW": -0.28, "RPBE": -0.32, "range": "0.22 eV, 68% of their mean size (0.22 eV without RPBE)", "signs": "agree"}, "clean": {"rev-vdW-DF2": 0.55, "r²SCAN+rVV10": 0.63, "optB88-vdW": 0.55, "RPBE": 0.35}}, "rise_of_the_top_from_the_clean_face_eV": {"rev-vdW-DF2": 0.02, "r²SCAN+rVV10": -0.12, "optB88-vdW": -0.01, "RPBE": -0.25, "range": "0.27 eV, of values near zero (0.14 eV without RPBE)", "signs": "too near zero to tell"}, "rates": {"about": "By transition-state theory, at kT/h over the highest in free energy of the top and the two sides, with no tunnelling, diffusion or count of equivalent paths. Where two fragments meet, a constant is per site, and is to be multiplied by both coverages. The adsorbate's atoms vibrate harmonically on a rigid slab, with imaginary modes and those under 50 cm⁻¹ raised to that, which understates the entropy of what is loosely bound. They leave out the layer's own vibrations and the entropy of its arrangements.", "°C": [200, 300, 400], "forward": {"rev-vdW-DF2_zero_point_change_to_the_top_eV": -0.19, "rev-vdW-DF2_prefactor_over_the_top_at_300_°C_per_s": "1.7e+12", "log10_rate_constant_per_s": {"rev-vdW-DF2": [3.9, 5.4, 6.5], "r²SCAN+rVV10": [3.6, 5.2, 6.3], "optB88-vdW": [2.9, 4.6, 5.8], "RPBE": [4.3, 5.7, 6.7], "range": [1.4, 1.1, 0.9], "range_without_RPBE": [1.0, 0.8, 0.7]}}, "backward": {"rev-vdW-DF2_zero_point_change_to_the_top_eV": -0.08, "rev-vdW-DF2_prefactor_over_the_top_at_300_°C_per_s": "5.6e+12", "log10_rate_constant_per_s": {"rev-vdW-DF2": [0.8, 2.9, 4.4], "r²SCAN+rVV10": [-1.9, 0.7, 2.5], "optB88-vdW": [-0.7, 1.6, 3.3], "RPBE": [0.2, 2.4, 4.0], "range": [2.7, 2.2, 1.9], "range_without_RPBE": [2.7, 2.2, 1.9]}}}, "in_rev-vdW-DF2": {"apart": {"cyclo[CCHCHCHCHCH]*": "C to 1 Si", "cyclo[CCCHCHCHCH]*": "C to 1 Si (×2)", "H*": "H to 1 Si"}, "along_the_path": {"before": {"eV_against_the_top_on_the_structures_mesh": -0.47, "parting_C10–H11_Å": 1.09, "bonded": "C to 1 Si"}, "top": {"eV_against_the_top_on_the_structures_mesh": 0.0, "parting_C10–H11_Å": 1.33, "bonded": "C to 1 Si (×2); H to 1 Si"}, "after": {"eV_against_the_top_on_the_structures_mesh": -0.81, "parting_C10–H11_Å": 2.61, "bonded": "C to 1 Si (×2); H to 1 Si"}}, "at_the_top": {"bonds_to_the_slab_Å": {"C1–Si(l)": [1.9], "C10–Si(l)": [2.02], "H11–Si(l)": [1.81]}, "own_bonds_Å": {"C1–C2": 1.4, "C2–C4": 1.4, "C4–C6": 1.4, "C6–C8": 1.39, "C1–C10": 1.45, "C8–C10": 1.43, "C10–H11": 1.33}, "bader_charge_e": -1.21, "bader_charges_e": {"C1": -0.67, "C2": -0.01, "C4": -0.02, "C6": -0.01, "C8": -0.03, "C10": -0.56}, "work_function_eV": {"the_layer_alone": 4.5, "with_it": 3.88}, "wavenumbers_cm-1": "638i 63 113 135 234 259 284 422 496 614 656 695 721 834 908 929 957 961 1002 1036 1060 1130 1152 1233 1270 1389 1404 1506 1547 3035 3047 3081 3099", "structure_Å": "C1 0.00 0.00 3.69; C2 -0.38 0.52 4.93; H3 -0.70 1.57 4.99; C4 -0.34 -0.24 6.11; H5 -0.66 0.21 7.05; C6 0.12 -1.56 6.06; H7 0.17 -2.15 6.97; C8 0.49 -2.12 4.85; H9 0.84 -3.16 4.83; C10 0.42 -1.39 3.62; H11 1.59 -1.35 2.98; Si(l) 0.16 1.25 2.27; Si(l) -0.22 -2.65 2.19; Si(l) 2.71 -0.49 1.84"}}, "doubts": ["Some of these results are doubtful; see the notes after them."], "notes_on_the_results": {"doubts": ["cyclo[CCHCHCHCHCH]* moves an atom of the slab or the layer by 0.89 Å, so it doesn't simply lie on the face as that was cut.", "The top moves an atom of the slab or the layer by 1.14 Å, so it doesn't simply lie on the face as that was cut."]}, "run_times": ["a search for a fragment's layers with the learned potential PET-MAD (84 atoms): 1,604 s on 16 vCPUs (AMD EPYC).", "anneals by molecular dynamics, and relaxations with a learned potential, and not DFT (76 atoms): 107 s on one shared H100.", "relaxations with a learned potential, and not DFT (76 atoms): 1 s on one shared H100.", "rev-vdW-DF2 relaxation of a slab in our DFT code, 5 runs (76 atoms): 33 to 133 s each on 16 vCPUs (AMD EPYC, Intel Xeon).", "rev-vdW-DF2 single point on a slab in our DFT code, with a search for lower electronic states, 4 runs (76 to 87 atoms): 33 to 312 s each on 16 vCPUs (AMD EPYC, Intel Xeon).", "a search for a fragment's poses with the learned potential PET-MAD (87 atoms): 815 s on 16 vCPUs (AMD EPYC).", "a search for a step's saddles with the learned potential PET-MAD (87 atoms): 2,015 s on 16 vCPUs (Intel Xeon).", "rev-vdW-DF2 search for a saddle and its ends in our DFT code, with the learned potential PET-MAD choosing the steps (87 atoms): 608 s on 16 vCPUs (AMD EPYC).", "r²SCAN+rVV10 single point on a slab in our DFT code, with a search for lower electronic states, 2 runs (76 to 87 atoms): 132 to 203 s each on 16 vCPUs (AMD EPYC, Intel Xeon).", "optB88-vdW single point on a slab in our DFT code, with a search for lower electronic states, 2 runs (76 to 87 atoms): 60 to 91 s each on 16 vCPUs (AMD EPYC, Intel Xeon).", "RPBE single point on a slab in our DFT code, with a search for lower electronic states, 2 runs (76 to 87 atoms): 36 to 47 s each on 16 vCPUs (AMD EPYC).", "rev-vdW-DF2 force constants of an adsorbate by finite differences in our DFT code, 2 runs (87 atoms): 650 to 713 s each on 16 vCPUs (Intel Xeon)."]}